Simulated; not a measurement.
{"formula": "BaAg2GeSe3S", "space_group": "P1", "property": "relaxed structure and formation energy", "method": {"name": "r²SCAN+rVV10", "program": "dft", "known_error": "On compounds with a large volume per atom in our tests, it missed measured formation enthalpies by 0.06 eV per atom and volumes by 1.7% on average. Its competing phases and elements may have used any of our builds. Put on one zero, their energies agreed within 0.13 meV per atom in nine of ten, but about one magnetic run in fifty ended in another state."}, "notes": ["A learned potential took the relaxation's first steps, and DFT finished it. No distortion of lower symmetry was looked for, except any that an order of spins or orbitals brings, so the crystal may be unstable against one.", "The hull is built from a list of measured and predicted phases of these elements, in the same method. Most of those were relaxed by a learned potential and then loosely by DFT, which in a few left the potential's cell as it was.", "In our tests the cohesive energies of 22 transition metals missed by 0.4 eV per atom on average, and a compound carries its elements' errors in proportion.", "A label such as Ag1 counts that element's sites, in the structure's order.", "The formation energy is relative to fcc Ag, bcc Ba, diamond Ge, trigonal Se and orthorhombic S₈.", "Our list of phases has no other structure of this formula, so none was compared.", "r²SCAN+rVV10 puts Cu's and Ag's filled d levels too high, so such a compound's gap is typically 0.6 to 1.1 eV too narrow, and can close."], "caution": "Some of these results are doubtful; see the notes after them.", "values": {"formation_energy_eV_per_atom": -0.861, "energy_above_hull_meV_per_atom": 3, "cohesive_energy_eV_per_atom": 3.84, "band_gap_eV": 0.57, "gap_is_direct": true, "least_direct_gap_eV": 0.57, "density_g_per_cm3": 5.63, "volume_Å3_per_atom": 25.59, "magnetic_order": "none", "dimensions_of_bonding": 3, "is_polar": true, "nearest_neighbours_Å": {"Ge–S": 2.22, "Ge–Se": 2.36, "Ag–S": 2.5, "Ag–Se": 2.57, "Ba–Se": 3.33}, "neighbours": {"Ag1": "1 S at 2.50 Å, 3 Se (1 at 2.60 and 2 at 2.87 Å) and 1 Ag at 3.06 Å [AgSSe₃, with angles of 89 to 173°]", "Ag2": "3 Se (2 at 2.57 and 1 at 2.98 Å), 1 S at 2.79 Å and 1 Ag at 3.06 Å [AgSe₃S, with angles of 89 to 166°]", "Ba": "6 Se at 3.33 to 3.38 Å and 2 S at 3.34 and 3.37 Å [BaSe₆S₂ triangular dodecahedron]", "Ge": "1 S at 2.22 Å and 3 Se at 2.36 Å [GeSSe₃ tetrahedron]", "Se1 and Se2": "1 Ge at 2.36 Å, 2 Ag at 2.57 to 2.87 Å and 2 Ba at 3.36 to 3.38 Å", "Se3": "1 Ge at 2.36 Å, 2 Ag at 2.60 and 2.98 Å and 2 Ba at 3.33 and 3.37 Å", "S": "1 Ge at 2.22 Å, 2 Ag at 2.50 and 2.79 Å and 2 Ba at 3.34 and 3.37 Å"}, "shortest_distances_of_other_pairs_Å": {"Ag–Ge": 3.7, "Ag–Ba": 3.84}, "lowest_mixture_of_other_formulas": [{"formula": "BaAg2GeSe4", "space_group": "I222", "share_of_atoms": 0.75, "formation_energy_eV_per_atom": -0.84, "structure_is_from": "the Materials Project"}, {"formula": "BaAg2GeS4", "space_group": "I-42m", "share_of_atoms": 0.25, "formation_energy_eV_per_atom": -0.934, "structure_is_from": "the Materials Project"}], "energy_above_that_mixture_meV_per_atom": 3}, "structure": {"cell": {"a": 6.412, "b": 6.456, "c": 6.472, "alpha": 112.32, "beta": 114.46, "gamma": 101.35}, "sites": [["Ag", "1a", 0, 0, 0], ["Ag", "1a", 0.3587, 0.3601, 0.9683], ["Ba", "1a", 0.1812, 0.6716, 0.4926], ["Ge", "1a", 0.6652, 0.178, 0.4909], ["Se", "1a", 0.0225, 0.5324, 0.8766], ["Se", "1a", 0.6435, 0.1465, 0.1062], ["Se", "1a", 0.7098, 0.8253, 0.4944], ["S", "1a", 0.3199, 0.1973, 0.4829]], "relaxed_in": "r²SCAN+rVV10", "before_relaxation": {"source": "a calculated one from the Open Quantum Materials Database", "space_group": "P1", "cell": {"a": 6.557, "b": 6.573, "c": 6.603, "alpha": 111.9, "beta": 115.66, "gamma": 100.72}, "sites": [["Ag", "1a", 0, 0, 0], ["Ag", "1a", 0.3675, 0.3718, 0.9805], ["Ba", "1a", 0.183, 0.682, 0.4886], ["Ge", "1a", 0.6683, 0.1846, 0.4874], ["Se", "1a", 0.0303, 0.5368, 0.8697], ["Se", "1a", 0.649, 0.1544, 0.1053], ["Se", "1a", 0.7122, 0.8345, 0.499], ["S", "1a", 0.3258, 0.2045, 0.4782]]}}, "notes_on_the_results": {"notes": ["With a gap as narrow as this crystal's, r²SCAN+rVV10 can put the wrong valley lowest, as it does in Ge.", "Through its 3 Se and 1 S, each Ag shares edges with 4 Ba, and corners with 4 Ag (Ag–S/Se–Ag 138 to 144°) and 4 Ge. Through its 6 Se and 2 S, Ba shares edges with 8 Ag and 2 Ge, and corners with 8 Ba and 4 Ge. Through its 3 Se and 1 S, Ge shares edges with 2 Ba, and corners with 8 Ag and 4 Ba.", "No moments survive from a start with parallel spins.", "The band gap is direct, at the zone-boundary point k = (0.5, 0.5, −0.5). Here k is in the reciprocal axes of the conventional cell."]}, "run_times": {"relaxation_and_ground_state": ["The learned potential PET-MAD, first guess at the structure, which DFT may not use (8 atoms): 15 s on 4 vCPUs (AMD EPYC).", "r²SCAN+rVV10 single point, 2 runs (8 atoms): 10 s (4×4×4 k-mesh, spin-polarised) and 14 s (6×6×6 k-mesh) on 16 vCPUs (AMD EPYC).", "r²SCAN+rVV10 relaxation (8 atoms, 120 k-points, 7 steps): 18 s on 16 vCPUs (AMD EPYC).", "r²SCAN+rVV10 single point with band energies, 2 runs (8 atoms, 5×5×5 k-mesh): 12 s (bands at 38 k-points) and 23 s (bands at 373 k-points) on 16 vCPUs (AMD EPYC).", "Together these used 22 vCPU-minutes."]}}